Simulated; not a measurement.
{"material": "Na(110) on MgO(001) (rock salt structure)", "family": "metal films on oxides and halides", "design": {"metal": "Na(110)", "substrate": "MgO(001)"}, "interface": "Na(110) on MgO(001) (rock salt structure)", "metal_structure": "bcc", "model": "A clean film on a clean face, at 0 K. It is strained to a common cell with at least six of its atoms to a layer, and never to a smaller one or a multiple of that, even where the two lattices match, so it usually meets the face at many different sites. The work of adhesion is the work to part them, or twice the metal's surface energy if that is less. The contact angle follows from it by the Young–Dupré equation.", "method": "r²SCAN+rVV10 with PAW at 450 eV, in the DFT code. The learned potential PET-MAD searched for the face's reconstruction and the film's placing, and DFT relaxed the lowest that it found, with the ceramic's lower half held and the film's outer layers rigid. There is no dipole correction. Each material's crystal and surface energy, and an insulator's band edges, were calculated once beforehand, and aren't among this design's timed runs.", "check_against_measurements": {"summary": "The work of adhesion was compared with published wetting, mostly read at second hand (Harding 1970, Ogino 1973, Li 1992, Gladkikh 2015, and others). Nearly all is of liquid drops, whose works were divided by 0.78, the median ratio of the liquids' measured tensions to the calculated surface energies. On 46 pairs, changes were 0.73 J/m² off, against 0.84 for predicting none, but changes of substrate alone were no better than predicting none, and Fe, Co and Ni on silica came out about 1 J/m² too low. So the least change is supported only for a change of metal. A single contact angle, fitted to all pairs, does better, at 0.60. Pairs that reacted in the laboratory were left out, though some are allowed here, such as Ti on MgO. The angle was not scored, and the height and the barrier are unchecked. Three pairs that were found later, on Y₂O₃ and BaTiO₃, were missed by 0.4 to 0.6 J/m², and leave those figures nearly as they are. Only 16 of the listed crystals were compared, so the rest are unchecked, as are films of Sb, Bi and compounds.", "properties": {"work of adhesion": {"bar": "missed, with an error in a change of 0.73 J/m² where at most 0.45 was allowed, and 73% of signs right where 80% were needed", "least_change_taken_as_resolved": "0.8 J/m²"}}, "failed": {"a work of adhesion's change between two substrates": "an error in a change of 0.68 J/m², against a bar of 0.45 and 0.60 for predicting no change"}}, "work_of_adhesion_J_per_m2": 0.28, "work_to_part_J_per_m2": 0.28, "work_to_part_before_sides_relax_J_per_m2": 0.3, "work_to_part_by_PET_MAD_J_per_m2": 0.09, "given_back_as_sides_relax_J_per_m2": {"film": 0.01, "ceramic": 0.01}, "contact_angle_degrees": 86, "metal_surface_energy_J_per_m2": 0.26, "ceramic_surface_energy_mean_of_both_faces_J_per_m2": 1.26, "first_layer_above_highest_ceramic_atom_angstrom": 2.98, "first_layer_to_nearest_ceramic_atom": {"Na–O": {"least_angstrom": 2.77, "mean_angstrom": 3.11, "film_atoms": 7, "film_atoms_near_the_least": 4, "near_means_within_angstrom": 0.35}, "Na–Mg": {"least_angstrom": 3.45, "mean_angstrom": 3.53, "film_atoms": 7, "film_atoms_near_the_least": 7, "near_means_within_angstrom": 0.35}}, "in_the_top_angstrom_of_a_cell_of_the_bare_face": "1 O and 1 Mg", "area_angstrom2": 88.0, "film_principal_strains": [0.0068, -0.0033], "angle_as_laid_between_film_shortest_in_plane_bond_and_face_shortest_repeat_degrees": 35.5, "k_mesh": [4, 2, 1], "electron_barrier_with_HSE06_edges_eV": 2.48, "ceramic_HSE06_gap_on_its_mesh_eV": 6.61, "barrier_range_over_the_middle_atoms_eV": 0.17, "barrier_definition": "The bulk's HSE06 conduction edge, lined up on the electrostatic potential at the slab's middle atoms, less the slab's r²SCAN+rVV10 Fermi level. The range is the span of those atoms' line-ups. That span is between single sites of a thin, relaxed slab, and isn't the mean's error. In 173 test designs the innermost atoms alone moved the mean by at most about 0.25 eV.", "bulk_HSE06_and_r2SCAN_edges_seconds_on_16_CPUs": 3, "structure_relaxed_by_PET_MAD": {"cell_angstrom": [[-5.933, 0.0, 0.0], [-2.966, -14.832, 0.0], [0.0, 0.0, 29.312]], "elements": ["O", "O", "O", "O", "O", "O", "O", "O", "O", "O", "Mg", "Mg", "Mg", "Mg", "Mg", "Mg", "Mg", "Mg", "Mg", "Mg", "O", "O", "O", "O", "O", "O", "O", "O", "O", "O", "Mg", "Mg", "Mg", "Mg", "Mg", "Mg", "Mg", "Mg", "Mg", "Mg", "O", "O", "O", "O", "O", "O", "O", "O", "O", "O", "Mg", "Mg", "Mg", "Mg", "Mg", "Mg", "Mg", "Mg", "Mg", "Mg", "O", "O", "O", "O", "O", "O", "O", "O", "O", "O", "Mg", "Mg", "Mg", "Mg", "Mg", "Mg", "Mg", "Mg", "Mg", "Mg", "Na", "Na", "Na", "Na", "Na", "Na", "Na", "Na", "Na", "Na", "Na", "Na", "Na", "Na", "Na", "Na", "Na", "Na", "Na", "Na", "Na", "Na", "Na", "Na", "Na", "Na", "Na", "Na"], "positions_angstrom": [[-4.45, -10.383, 5.5], [-4.45, -7.416, 5.5], [-4.45, -4.45, 5.5], [-4.45, -1.483, 5.5], [-7.416, -10.383, 5.5], [-1.483, -7.416, 5.5], [-1.483, -4.45, 5.5], [-1.483, -1.483, 5.5], [-4.45, -13.349, 5.5], [-7.416, -13.349, 5.5], [-5.933, -11.866, 5.54], [-5.933, -8.9, 5.54], [-5.933, -5.933, 5.54], [-5.933, -2.967, 5.54], [-2.966, -11.866, 5.54], [-2.966, -8.9, 5.54], [-2.966, -5.933, 5.54], [-2.966, -2.967, 5.54], [-2.966, -0.0, 5.54], [-0.0, -0.0, 5.54], [-5.933, -11.866, 7.622], [-5.933, -8.899, 7.622], [-5.933, -5.933, 7.622], [-5.933, -2.966, 7.622], [-2.966, -11.866, 7.622], [-2.966, -8.899, 7.622], [-2.966, -5.933, 7.622], [-2.966, -2.966, 7.622], [-2.966, 0.0, 7.622], [0.0, 0.0, 7.622], [-4.45, -10.383, 7.622], [-4.45, -7.416, 7.622], [-4.45, -4.45, 7.622], [-4.45, -1.483, 7.622], [-7.416, -10.383, 7.622], [-1.483, -7.416, 7.622], [-1.483, -4.45, 7.622], [-1.483, -1.483, 7.622], [-4.45, -13.349, 7.622], [-7.416, -13.349, 7.622], [-4.445, -10.379, 9.733], [-4.448, -7.417, 9.734], [-4.457, -4.449, 9.744], [-4.448, -1.483, 9.735], [-7.419, -10.379, 9.733], [-1.483, -7.417, 9.734], [-1.475, -4.449, 9.744], [-1.483, -1.483, 9.735], [-4.454, -13.352, 9.735], [-7.41, -13.352, 9.735], [-5.932, -11.865, 9.717], [-5.932, -8.902, 9.714], [-5.933, -5.93, 9.719], [-5.932, -2.969, 9.719], [-2.966, -11.867, 9.718], [-2.966, -8.902, 9.71], [-2.966, -5.928, 9.72], [-2.966, -2.971, 9.72], [-2.966, 0.004, 9.712], [0.001, 0.004, 9.716], [-5.931, -11.862, 11.854], [-5.931, -8.899, 11.845], [-5.931, -5.943, 11.91], [-5.931, -2.956, 11.915], [-2.964, -11.866, 11.848], [-2.965, -8.898, 11.916], [-2.964, -5.941, 11.844], [-2.964, -2.96, 11.847], [-2.965, -0.001, 11.919], [0.002, -0.001, 11.846], [-4.451, -10.388, 11.823], [-4.447, -7.418, 11.808], [-4.442, -4.451, 11.851], [-4.446, -1.481, 11.808], [-7.411, -10.388, 11.824], [-1.482, -7.419, 11.808], [-1.489, -4.451, 11.853], [-1.482, -1.481, 11.807], [-4.444, -13.343, 11.83], [-7.418, -13.343, 11.83], [-5.934, -2.536, 14.774], [-2.972, -4.454, 15.266], [-5.936, -6.377, 14.8], [-2.958, -8.749, 14.76], [-5.915, -10.909, 15.124], [-2.951, -12.955, 15.173], [-2.96, -0.206, 14.764], [-0.09, -0.316, 17.845], [-3.061, -2.285, 17.908], [-6.016, -4.467, 17.89], [-3.058, -6.66, 17.895], [-6.02, -8.65, 17.819], [-3.045, -10.774, 17.902], [-6.013, -13.009, 17.911], [-6.049, -2.355, 20.835], [-3.082, -4.474, 20.835], [-6.049, -6.592, 20.835], [-3.082, -8.711, 20.835], [-6.049, -10.83, 20.835], [-3.082, -12.949, 20.835], [-3.082, -0.236, 20.835], [-0.116, -0.236, 23.812], [-3.082, -2.355, 23.812], [-6.049, -4.474, 23.812], [-3.082, -6.592, 23.812], [-6.049, -8.711, 23.812], [-3.082, -10.83, 23.812], [-6.049, -12.949, 23.812]]}, "structure_relaxed_by_DFT": {"cell_angstrom": [[-5.933, 0.0, 0.0], [-2.966, -14.832, 0.0], [0.0, 0.0, 29.312]], "elements": ["O", "O", "O", "O", "O", "O", "O", "O", "O", "O", "Mg", "Mg", "Mg", "Mg", "Mg", "Mg", "Mg", "Mg", "Mg", "Mg", "O", "O", "O", "O", "O", "O", "O", "O", "O", "O", "Mg", "Mg", "Mg", "Mg", "Mg", "Mg", "Mg", "Mg", "Mg", "Mg", "O", "O", "O", "O", "O", "O", "O", "O", "O", "O", "Mg", "Mg", "Mg", "Mg", "Mg", "Mg", "Mg", "Mg", "Mg", "Mg", "O", "O", "O", "O", "O", "O", "O", "O", "O", "O", "Mg", "Mg", "Mg", "Mg", "Mg", "Mg", "Mg", "Mg", "Mg", "Mg", "Na", "Na", "Na", "Na", "Na", "Na", "Na", "Na", "Na", "Na", "Na", "Na", "Na", "Na", "Na", "Na", "Na", "Na", "Na", "Na", "Na", "Na", "Na", "Na", "Na", "Na", "Na", "Na"], "positions_angstrom": [[-4.45, -10.383, 5.5], [-4.45, -7.416, 5.5], [-4.45, -4.45, 5.5], [-4.45, -1.483, 5.5], [-7.416, -10.383, 5.5], [-1.483, -7.416, 5.5], [-1.483, -4.45, 5.5], [-1.483, -1.483, 5.5], [-4.45, -13.349, 5.5], [-7.416, -13.349, 5.5], [-5.933, -11.866, 5.54], [-5.933, -8.9, 5.54], [-5.933, -5.933, 5.54], [-5.933, -2.967, 5.54], [-2.966, -11.866, 5.54], [-2.966, -8.9, 5.54], [-2.966, -5.933, 5.54], [-2.966, -2.967, 5.54], [-2.966, -0.0, 5.54], [0.0, -0.0, 5.54], [-5.933, -11.866, 7.622], [-5.933, -8.899, 7.622], [-5.933, -5.933, 7.622], [-5.933, -2.966, 7.622], [-2.966, -11.866, 7.622], [-2.966, -8.899, 7.622], [-2.966, -5.933, 7.622], [-2.966, -2.966, 7.622], [-2.966, 0.0, 7.622], [0.0, 0.0, 7.622], [-4.45, -10.383, 7.622], [-4.45, -7.416, 7.622], [-4.45, -4.45, 7.622], [-4.45, -1.483, 7.622], [-7.416, -10.383, 7.622], [-1.483, -7.416, 7.622], [-1.483, -4.45, 7.622], [-1.483, -1.483, 7.622], [-4.45, -13.349, 7.622], [-7.416, -13.349, 7.622], [-4.444, -10.38, 9.719], [-4.448, -7.417, 9.719], [-4.458, -4.45, 9.723], [-4.448, -1.482, 9.719], [-7.422, -10.38, 9.719], [-1.485, -7.417, 9.719], [-1.476, -4.45, 9.723], [-1.484, -1.482, 9.719], [-4.455, -13.351, 9.72], [-7.41, -13.351, 9.72], [-5.933, -11.864, 9.723], [-5.933, -8.902, 9.722], [-5.933, -5.932, 9.725], [-5.933, -2.967, 9.725], [-2.966, -11.868, 9.723], [-2.967, -8.901, 9.72], [-2.967, -5.929, 9.723], [-2.967, -2.97, 9.723], [-2.966, 0.003, 9.722], [0.0, 0.004, 9.722], [-5.933, -11.859, 11.834], [-5.933, -8.899, 11.812], [-5.933, -5.942, 11.873], [-5.933, -2.957, 11.876], [-2.966, -11.869, 11.826], [-2.966, -8.896, 11.897], [-2.967, -5.933, 11.813], [-2.967, -2.966, 11.813], [-2.965, -0.003, 11.892], [0.001, 0.001, 11.813], [-4.452, -10.388, 11.81], [-4.45, -7.416, 11.798], [-4.443, -4.45, 11.823], [-4.449, -1.482, 11.798], [-7.414, -10.388, 11.811], [-1.484, -7.416, 11.798], [-1.491, -4.45, 11.822], [-1.483, -1.482, 11.798], [-4.446, -13.342, 11.815], [-7.419, -13.342, 11.814], [-5.938, -2.542, 14.738], [-2.973, -4.454, 15.181], [-5.939, -6.396, 14.749], [-2.974, -8.75, 14.666], [-5.943, -10.961, 15.012], [-2.98, -12.871, 15.078], [-2.974, -0.182, 14.69], [-0.083, -0.314, 17.764], [-3.05, -2.266, 17.838], [-6.008, -4.471, 17.832], [-3.047, -6.677, 17.828], [-6.013, -8.652, 17.724], [-3.043, -10.749, 17.848], [-6.008, -13.017, 17.854], [-6.048, -2.356, 20.866], [-3.081, -4.475, 20.866], [-6.048, -6.594, 20.866], [-3.081, -8.713, 20.866], [-6.048, -10.832, 20.866], [-3.081, -12.951, 20.866], [-3.081, -0.237, 20.866], [-0.115, -0.237, 23.842], [-3.081, -2.356, 23.842], [-6.048, -4.475, 23.842], [-3.081, -6.594, 23.842], [-6.048, -8.713, 23.842], [-3.081, -10.832, 23.842], [-6.048, -12.951, 23.842]]}, "run_times": ["search of a film's placings with PET-MAD (108 atoms): 57 s on 16 vCPUs (AMD EPYC).", "r²SCAN+rVV10 relaxation of a slab, 5 runs (28 to 108 atoms): 25 to 281 s each on 16 vCPUs (AMD EPYC, Intel Xeon).", "r²SCAN+rVV10 levels of a slab (108 atoms): 91 s on 16 vCPUs (Intel Xeon)."]}